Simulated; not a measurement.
{"material": "CaGe₂ on InP(110)", "family": "semiconductors under one contact", "design": {"semiconductor": "InP", "face": "(110)", "contact": "CaGe2"}, "name": "CaGe₂ on InP(110)", "semiconductor": "InP", "semiconductor_face": "(110)", "contact": "CaGe2", "contact_structure": "CaSi₂ type", "contact_space_group": "R-3m", "spin": "none, so any magnetic order is left out", "terminating_element": null, "segregated_element": null, "method": "Periodic cells of alternating semiconductor and contact, each with two interfaces and its own orientation of the contact, which takes the strain. The learned potential PET-MAD chose each cell's endings and arrangement. Our DFT code then relaxed all but the semiconductor's middle in r²SCAN (PAW, 480 eV). A barrier joins r²SCAN's Fermi level to the bulk's HSE06 band edges through the electrostatic potential in that middle, with spin–orbit coupling in the valence edge. It and the interface energy are means of the cell's two interfaces. The interface energy is against the bulk semiconductor and the strained contact, whose strain energy is the learned potential's, at the chemical potentials given, which are in the middle of any range that is left free, and against the pure element for any added atoms. That with no reservoir has each cell at the potentials that favour it least, of those that the two crystals allow. A relaxation has settled once its forces are under 0.12 eV/Å and the next step promises under 0.03 eV, or once they are under 0.35 eV/Å and two steps have gained under 0.03 eV.", "check_against_measurements": {"summary": "The calculated electron barriers were compared with 84 published values, for cleanly laid metals and a few silicides on 16 semiconductors, and their difference between two semiconductors under one contact was 0.42 eV off (root mean square), or 0.38 eV without two partly finished cases. Diamond, SiC, GaN and ZnO were then set aside, as their barriers had been 0.6 to 1.2 eV off in separate checks of changing the contact, and on the other eleven it was 0.30 eV off, against 0.58 eV for predicting none, with barriers that were 0.16 eV too low on average, and nearly 0.4 eV on ZnS, ZnTe and CdTe. The difference between two contacts on one III–V crystal was worse than predicting none, and so was that between two nitrides or other such compounds on Si or Ge. On Ge, counting a later comparison, six of the seven contacts that were calculated under 0.35 eV measure 0.49 to 0.60. The ordered alloys, InAs, GaSb, AlSb, AlP, BP, BAs, BeTe, CdSe, the polar faces of CdS, compound contacts on any of these but Si and Ge, hole barriers, interface energies and the effect of changing the face are unchecked.", "properties": {"electron barrier": {"bar": "missed, with an error in a change of 0.42 eV, against a bar of 0.40 and 1.50 for predicting no change, once two partly finished cases are counted", "least_change_taken_as_resolved": "0.45 eV"}}, "failed": {"a barrier's change between two contacts on one III–V crystal": "an error in a change of 0.22 eV, against a bar of 0.40 and 0.17 for predicting no change", "a barrier's change between two nitrides or other such compounds on Si or Ge": "an error in a change of 0.36 eV, against a bar of 0.40 and 0.26 for predicting no change"}}, "notes": ["every interface is clean and at 0 K; the search lets the outer 3 to 4 Å of each crystal mix, which for a reactive metal can take up most or all of the contact, as that may be only 11 Å thick", "the search is short and can miss the lowest arrangement, and the barriers have no image lowering or band bending", "the k-mesh is shifted to leave out the zone's centre, so states at a band's very edge aren't sampled; a negative barrier means that the Fermi level lies in the band, and its size is rough", "VASP supplied the band edges' small steps from the k-mesh to the true extrema, and the spin–orbit shift"], "caution": "Some of these results are doubtful; see the notes after them.", "electron_barrier_eV": 0.03, "hole_barrier_eV": 1.31, "hse06_band_gap_eV": 1.34, "interface_energy_J_per_m2": 0.02, "interface_energy_with_no_reservoir_J_per_m2": 0.66, "values_are": "means over the cells", "cells_without_a_result": 0, "barrier_standard_error_eV": 0.14, "barrier_standard_error_is": "from the 0.14 eV by which such a contact's cells usually scatter", "chemical_potentials_against_the_elements_eV": {"In": -0.38, "P": -0.38, "Ca": -0.83, "Ge": -0.42}, "cells": [{"contact_face": "(0001)", "contact_strains_percent": [6.5, -4.6], "area_angstrom2": 98.6, "formula": "Ca37Ge56In47P48", "electron_barrier_eV": 0.03, "hole_barrier_eV": 1.31, "interface_energy_J_per_m2": 0.02, "rough_electron_barriers_at_the_semiconductors_upper_and_lower_faces_from_the_field_in_its_middle_eV": [-0.04, 0.09], "k_mesh": [4, 2, 1], "largest_force_eV_per_angstrom": 0.068, "relaxation_settled": true, "thickest_mixed_layer_angstrom": 2.5, "contact_atoms": 93, "contact_atoms_over_3.6_angstrom_from_the_semiconductors": 76, "structure_from_the_learned_potential": {"lattice_angstrom": [[4.174, 5.904, 0.0], [-12.523, 5.904, 0.0], [3.826, -5.43, 47.544]], "species": ["Ge", "Ge", "Ge", "Ge", "Ge", "Ge", "Ge", "Ge", "Ge", "Ge", "Ge", "Ge", "Ge", "Ge", "Ca", "Ca", "Ca", "Ca", "Ca", "Ca", "P", "Ca", "In", "P", "P", "P", "In", "In", "In", "Ca", "P", "P", "In", "In", "In", "P", "In", "P", "In", "P", "P", "In", "P", "P", "In", "In", "In", "In", "In", "In", "P", "P", "P", "P", "In", "In", "In", "In", "P", "P", "P", "P", "In", "In", "In", "In", "P", "P", "P", "P", "In", "In", "In", "In", "P", "P", "P", "P", "In", "In", "In", "In", "P", "P", "P", "P", "In", "In", "In", "In", "P", "P", "P", "P", "In", "P", "In", "In", "In", "P", "P", "P", "In", "P", "P", "In", "In", "P", "In", "P", "Ca", "In", "P", "P", "In", "P", "P", "In", "Ca", "Ca", "Ca", "Ca", "Ca", "Ca", "Ca", "Ge", "Ge", "Ge", "Ge", "Ge", "Ge", "Ge", "Ge", "Ge", "Ge", "Ge", "Ge", "Ge", "Ge", "Ca", "Ca", "Ca", "Ca", "Ca", "Ca", "Ca", "Ge", "Ge", "Ge", "Ge", "Ge", "Ge", "Ge", "Ge", "Ge", "Ge", "Ge", "Ge", "Ge", "Ge", "Ca", "Ca", "Ca", "Ca", "Ca", "Ca", "Ca", "Ge", "Ge", "Ge", "Ge", "Ge", "Ge", "Ge", "Ge", "Ge", "Ge", "Ge", "Ge", "Ge", "Ge", "Ca", "Ca", "Ca", "Ca", "Ca", "Ca", "Ca"], "cartesian_positions_angstrom": [[-9.0, 9.404, -17.022], [-0.154, 1.879, -17.005], [-9.769, 5.224, -16.932], [-3.168, 4.395, -16.874], [-2.658, 8.581, -16.807], [-6.205, 6.899, -16.798], [0.489, 6.075, -16.746], [-10.412, 7.611, -16.013], [2.893, 5.676, -15.938], [-0.906, 4.043, -15.867], [-3.994, 6.548, -15.761], [-4.561, 2.513, -15.773], [-7.614, 4.946, -15.743], [-6.894, 9.147, -15.702], [-2.249, 1.946, -14.15], [-1.623, 6.315, -14.08], [-10.448, 5.783, -13.926], [1.246, 3.631, -13.797], [-4.498, 8.582, -13.636], [-5.58, 4.642, -13.606], [3.409, 5.484, -13.648], [-8.032, 9.01, -12.38], [-1.423, 3.942, -11.919], [-2.027, 8.079, -11.772], [-10.326, 7.578, -11.707], [-6.08, 7.081, -11.649], [-8.368, 5.51, -11.63], [0.311, 6.528, -11.412], [-3.61, 5.982, -11.355], [-0.447, 0.817, -11.126], [-8.242, 10.27, -9.605], [-0.04, 4.523, -9.495], [2.11, 3.007, -9.484], [-6.175, 8.664, -9.456], [-6.249, 3.159, -9.388], [-8.423, 4.441, -9.309], [-2.285, 2.914, -9.289], [-4.144, 4.609, -9.236], [-8.266, 11.689, -7.383], [-10.475, 7.432, -7.366], [-2.055, 7.457, -7.359], [-0.032, 5.902, -7.303], [-2.031, 1.379, -7.292], [-6.303, 7.37, -7.286], [-8.413, 5.933, -7.266], [-4.161, 6.024, -7.17], [-6.262, 8.855, -5.218], [-6.262, 2.952, -5.218], [-10.436, 8.855, -5.218], [-2.087, 2.952, -5.218], [-8.349, 4.428, -5.218], [-4.174, 4.428, -5.218], [-8.349, 10.331, -5.218], [0.0, 4.428, -5.218], [-8.349, 5.904, -3.131], [-4.174, 5.904, -3.131], [-12.524, 5.904, -3.131], [0.0, 5.904, -3.131], [-6.262, 7.38, -3.131], [-2.087, 7.38, -3.131], [-10.436, 7.38, -3.131], [-2.087, 1.476, -3.131], [-6.262, 8.855, -1.044], [-6.262, 2.952, -1.044], [-10.436, 8.855, -1.044], [-2.087, 2.952, -1.044], [-8.349, 4.428, -1.044], [-4.174, 4.428, -1.044], [-8.349, 10.331, -1.044], [0.0, 4.428, -1.044], [-8.349, 5.904, 1.044], [-4.174, 5.904, 1.044], [-12.524, 5.904, 1.044], [0.0, 5.904, 1.044], [-6.262, 7.38, 1.044], [-2.087, 7.38, 1.044], [-10.436, 7.38, 1.044], [-2.087, 1.476, 1.044], [-6.262, 8.855, 3.131], [-6.262, 2.952, 3.131], [-10.436, 8.855, 3.131], [-2.087, 2.952, 3.131], [-8.349, 4.428, 3.131], [-4.174, 4.428, 3.131], [-8.349, 10.331, 3.131], [0.0, 4.428, 3.131], [-8.349, 5.904, 5.218], [-4.174, 5.904, 5.218], [-12.524, 5.904, 5.218], [0.0, 5.904, 5.218], [-6.262, 7.38, 5.218], [-2.087, 7.38, 5.218], [-10.436, 7.38, 5.218], [-2.087, 1.476, 5.218], [-2.079, 3.066, 7.16], [-8.285, 10.28, 7.24], [-10.418, 8.884, 7.286], [-2.169, 8.834, 7.295], [-6.208, 8.789, 7.341], [-8.376, 4.467, 7.346], [0.029, 4.5, 7.376], [-4.241, 4.412, 7.385], [-12.292, 5.911, 9.211], [-1.883, 1.526, 9.226], [-2.24, 7.239, 9.316], [0.124, 6.197, 9.344], [-8.352, 5.94, 9.457], [-10.381, 7.563, 9.45], [-4.509, 5.834, 9.54], [-6.347, 7.509, 9.538], [-1.957, 4.089, 10.503], [-2.43, 8.524, 11.513], [-8.262, 10.728, 11.55], [-8.437, 4.637, 11.625], [2.06, 3.162, 11.641], [-4.45, 4.375, 11.78], [0.275, 5.321, 11.808], [-1.427, 1.135, 11.838], [-6.329, 8.664, 12.108], [-10.148, 6.262, 13.229], [-3.983, 1.922, 13.532], [-3.205, 6.047, 13.762], [-6.778, 4.454, 13.884], [-0.205, 3.408, 13.943], [3.178, 4.939, 14.13], [-8.458, 8.57, 15.523], [-5.522, 6.409, 15.622], [-9.191, 4.518, 15.615], [-2.571, 3.734, 15.647], [0.501, 1.112, 15.66], [-1.922, 7.983, 15.715], [0.954, 5.47, 15.783], [-4.801, 4.088, 16.626], [1.82, 3.126, 16.61], [-1.775, 1.499, 16.64], [-7.78, 6.453, 16.653], [-7.236, 10.654, 16.654], [-4.178, 8.271, 16.67], [-1.283, 5.71, 16.712], [-0.471, 3.449, 18.564], [3.058, 5.129, 18.578], [-3.516, 6.003, 18.602], [0.105, 7.688, 18.559], [-6.486, 8.462, 18.554], [-7.055, 4.272, 18.599], [-10.062, 6.778, 18.543], [-8.741, 8.773, 20.623], [-9.339, 4.557, 20.625], [0.808, 5.416, 20.627], [0.214, 1.19, 20.621], [-2.167, 7.941, 20.639], [-2.764, 3.726, 20.619], [-5.759, 6.252, 20.642], [-0.523, 3.439, 21.724], [3.053, 5.124, 21.728], [-3.51, 5.965, 21.737], [0.078, 7.659, 21.731], [-6.498, 8.497, 21.729], [-7.097, 4.278, 21.74], [-10.068, 6.807, 21.727], [-8.753, 8.795, 23.771], [-9.366, 4.566, 23.775], [0.792, 5.416, 23.775], [0.197, 1.201, 23.771], [-2.206, 7.931, 23.775], [-2.788, 3.72, 23.775], [-5.788, 6.247, 23.778], [1.508, 3.167, 25.7], [-7.458, 10.768, 25.714], [-1.477, 5.683, 25.69], [-2.063, 1.465, 25.702], [-4.49, 8.215, 25.687], [-5.071, 3.987, 25.679], [-8.067, 6.544, 25.697], [-0.736, 3.444, 26.684], [2.82, 5.126, 26.717], [-3.741, 5.958, 26.65], [-0.139, 7.654, 26.674], [-6.742, 8.52, 26.684], [-7.33, 4.291, 26.657], [-10.311, 6.837, 26.71], [-2.985, 3.72, 28.578], [0.537, 5.416, 28.638], [-6.012, 6.261, 28.515], [-2.43, 7.938, 28.491], [-9.011, 8.77, 28.651], [-9.599, 4.592, 28.565], [-0.087, 1.196, 28.632]]}, "structure_relaxed_in_r2scan": {"lattice_angstrom": [[4.174, 5.904, 0.0], [-12.523, 5.904, 0.0], [3.84, -5.41, 47.584]], "species": ["Ge", "Ge", "Ge", "Ge", "Ge", "Ge", "Ge", "Ge", "Ge", "Ge", "Ge", "Ge", "Ge", "Ge", "Ca", "Ca", "Ca", "Ca", "Ca", "Ca", "P", "Ca", "In", "P", "P", "P", "In", "In", "In", "Ca", "P", "P", "In", "In", "In", "P", "In", "P", "In", "P", "P", "In", "P", "P", "In", "In", "In", "In", "In", "In", "P", "P", "P", "P", "In", "In", "In", "In", "P", "P", "P", "P", "In", "In", "In", "In", "P", "P", "P", "P", "In", "In", "In", "In", "P", "P", "P", "P", "In", "In", "In", "In", "P", "P", "P", "P", "In", "In", "In", "In", "P", "P", "P", "P", "In", "P", "In", "In", "In", "P", "P", "P", "In", "P", "P", "In", "In", "P", "In", "P", "Ca", "In", "P", "P", "In", "P", "P", "In", "Ca", "Ca", "Ca", "Ca", "Ca", "Ca", "Ca", "Ge", "Ge", "Ge", "Ge", "Ge", "Ge", "Ge", "Ge", "Ge", "Ge", "Ge", "Ge", "Ge", "Ge", "Ca", "Ca", "Ca", "Ca", "Ca", "Ca", "Ca", "Ge", "Ge", "Ge", "Ge", "Ge", "Ge", "Ge", "Ge", "Ge", "Ge", "Ge", "Ge", "Ge", "Ge", "Ca", "Ca", "Ca", "Ca", "Ca", "Ca", "Ca", "Ge", "Ge", "Ge", "Ge", "Ge", "Ge", "Ge", "Ge", "Ge", "Ge", "Ge", "Ge", "Ge", "Ge", "Ca", "Ca", "Ca", "Ca", "Ca", "Ca", "Ca"], "cartesian_positions_angstrom": [[-9.004, 9.42, -17.02], [-0.165, 1.877, -16.997], [-9.783, 5.231, -16.954], [-3.175, 4.403, -16.873], [-2.674, 8.582, -16.802], [-6.211, 6.913, -16.803], [0.483, 6.083, -16.727], [-10.408, 7.595, -16.023], [2.881, 5.674, -15.927], [-0.917, 4.042, -15.863], [-4.011, 6.534, -15.764], [-4.568, 2.507, -15.781], [-7.633, 4.944, -15.748], [-6.902, 9.147, -15.698], [-2.26, 1.958, -14.14], [-1.647, 6.32, -14.091], [-10.457, 5.767, -13.943], [1.259, 3.588, -13.835], [-4.518, 8.571, -13.638], [-5.612, 4.638, -13.657], [3.387, 5.479, -13.614], [-8.052, 9.019, -12.374], [-1.32, 3.972, -11.915], [-2.064, 8.056, -11.793], [-10.327, 7.566, -11.711], [-6.107, 7.116, -11.628], [-8.382, 5.518, -11.628], [0.284, 6.511, -11.424], [-3.64, 5.921, -11.453], [-0.442, 0.824, -11.135], [-8.239, 10.283, -9.591], [-0.001, 4.524, -9.472], [2.137, 2.99, -9.497], [-6.172, 8.662, -9.458], [-6.256, 3.15, -9.422], [-8.419, 4.44, -9.301], [-2.252, 2.926, -9.304], [-4.14, 4.597, -9.269], [-8.276, 11.698, -7.39], [-10.467, 7.428, -7.356], [-2.048, 7.461, -7.358], [-0.022, 5.906, -7.302], [-2.038, 1.4, -7.279], [-6.292, 7.365, -7.274], [-8.402, 5.929, -7.276], [-4.146, 6.008, -7.203], [-6.262, 8.855, -5.218], [-6.262, 2.952, -5.218], [-10.436, 8.855, -5.218], [-2.087, 2.952, -5.218], [-8.349, 4.428, -5.218], [-4.174, 4.428, -5.218], [-8.349, 10.331, -5.218], [0.0, 4.428, -5.218], [-8.349, 5.904, -3.131], [-4.174, 5.904, -3.131], [-12.524, 5.904, -3.131], [0.0, 5.904, -3.131], [-6.262, 7.38, -3.131], [-2.087, 7.38, -3.131], [-10.436, 7.38, -3.131], [-2.087, 1.476, -3.131], [-6.262, 8.855, -1.044], [-6.262, 2.952, -1.044], [-10.436, 8.855, -1.044], [-2.087, 2.952, -1.044], [-8.349, 4.428, -1.044], [-4.174, 4.428, -1.044], [-8.349, 10.331, -1.044], [0.0, 4.428, -1.044], [-8.349, 5.904, 1.044], [-4.174, 5.904, 1.044], [-12.524, 5.904, 1.044], [0.0, 5.904, 1.044], [-6.262, 7.38, 1.044], [-2.087, 7.38, 1.044], [-10.436, 7.38, 1.044], [-2.087, 1.476, 1.044], [-6.262, 8.855, 3.131], [-6.262, 2.952, 3.131], [-10.436, 8.855, 3.131], [-2.087, 2.952, 3.131], [-8.349, 4.428, 3.131], [-4.174, 4.428, 3.131], [-8.349, 10.331, 3.131], [0.0, 4.428, 3.131], [-8.349, 5.904, 5.218], [-4.174, 5.904, 5.218], [-12.524, 5.904, 5.218], [0.0, 5.904, 5.218], [-6.262, 7.38, 5.218], [-2.087, 7.38, 5.218], [-10.436, 7.38, 5.218], [-2.087, 1.476, 5.218], [-2.076, 3.076, 7.159], [-8.281, 10.29, 7.239], [-10.422, 8.895, 7.281], [-2.163, 8.831, 7.308], [-6.2, 8.796, 7.35], [-8.369, 4.477, 7.34], [0.027, 4.511, 7.36], [-4.241, 4.421, 7.375], [-12.29, 5.92, 9.224], [-1.887, 1.54, 9.214], [-2.245, 7.235, 9.295], [0.117, 6.207, 9.349], [-8.36, 5.952, 9.472], [-10.383, 7.584, 9.421], [-4.526, 5.833, 9.565], [-6.351, 7.52, 9.537], [-1.989, 4.094, 10.496], [-2.442, 8.494, 11.52], [-8.257, 10.734, 11.557], [-8.425, 4.664, 11.63], [2.081, 3.157, 11.638], [-4.456, 4.371, 11.779], [0.264, 5.308, 11.81], [-1.515, 1.068, 11.827], [-6.304, 8.688, 12.117], [-10.105, 6.28, 13.302], [-4.021, 1.899, 13.577], [-3.222, 6.031, 13.799], [-6.785, 4.441, 13.899], [-0.213, 3.366, 13.955], [3.183, 4.913, 14.14], [-8.462, 8.54, 15.509], [-5.549, 6.415, 15.605], [-9.22, 4.468, 15.592], [-2.585, 3.704, 15.655], [0.476, 1.084, 15.69], [-1.93, 7.968, 15.738], [0.937, 5.444, 15.766], [-4.803, 4.106, 16.642], [1.824, 3.12, 16.619], [-1.794, 1.477, 16.657], [-7.801, 6.437, 16.644], [-7.233, 10.643, 16.679], [-4.197, 8.266, 16.689], [-1.286, 5.693, 16.731], [-0.483, 3.438, 18.562], [3.052, 5.128, 18.582], [-3.521, 6.009, 18.61], [0.085, 7.695, 18.556], [-6.506, 8.449, 18.561], [-7.071, 4.268, 18.601], [-10.068, 6.762, 18.56], [-8.749, 8.776, 20.628], [-9.342, 4.556, 20.636], [0.802, 5.423, 20.636], [0.209, 1.197, 20.635], [-2.168, 7.945, 20.653], [-2.771, 3.727, 20.634], [-5.766, 6.252, 20.656], [-0.526, 3.433, 21.721], [3.05, 5.115, 21.72], [-3.512, 5.955, 21.734], [0.076, 7.648, 21.732], [-6.504, 8.485, 21.724], [-7.1, 4.266, 21.739], [-10.071, 6.794, 21.722], [-8.75, 8.788, 23.768], [-9.366, 4.562, 23.775], [0.799, 5.406, 23.774], [0.201, 1.199, 23.767], [-2.202, 7.923, 23.781], [-2.788, 3.712, 23.777], [-5.786, 6.24, 23.78], [1.513, 3.154, 25.717], [-7.461, 10.766, 25.728], [-1.471, 5.674, 25.695], [-2.061, 1.458, 25.715], [-4.493, 8.214, 25.698], [-5.072, 3.983, 25.698], [-8.068, 6.537, 25.705], [-0.726, 3.454, 26.701], [2.821, 5.136, 26.738], [-3.73, 5.974, 26.659], [-0.133, 7.661, 26.688], [-6.745, 8.53, 26.695], [-7.329, 4.308, 26.676], [-10.299, 6.844, 26.732], [-2.981, 3.736, 28.587], [0.538, 5.437, 28.666], [-5.998, 6.273, 28.526], [-2.421, 7.957, 28.508], [-9.012, 8.792, 28.677], [-9.606, 4.58, 28.589], [-0.083, 1.209, 28.654]]}}], "notes_on_the_results": {"notes": ["at electron barriers under 0.09 eV the Fermi level is inside r²SCAN's own conduction band, whose electrons may hold the barrier up", "in its cell the two crystals have mixed, so the interface isn't abrupt: the barrier there is that of the mixed layer found, and not of the contact's own crystal and face, and the interface energy includes the heat of that reaction, as far as this thin cell and short search let it go", "the search could add or remove atoms at the chemical potentials given, as if from a reservoir, and the interface energy includes what that gained; had the two crystals been their only source, with pure elements left over, the same cells would give 0.66 J/m², or less if those elements reacted in turn"]}, "run_times": ["structure search with the learned potential PET-MAD (188 atoms): 772 s on 16 vCPUs (AMD EPYC).", "r²SCAN relaxation in our DFT code (188 atoms): 166 s on 60 vCPUs (Intel Xeon).", "r²SCAN single point in our DFT code (188 atoms): 545 s on 60 vCPUs (Intel Xeon)."]}